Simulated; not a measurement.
{"formula": "Na2W2O7", "space_group": "Cmce", "property": "the electronic and static permittivities, Born charges and optical vibrations at Γ", "method": {"name": "the dielectric response, starting from the crystal as relaxed in r²SCAN", "program": "our DFT code", "run_in": "r²SCAN", "as_run": ["Our DFT code calculated the response to a field and the vibrations at Γ by perturbation theory in r²SCAN, for the relaxed crystal."], "by_quantity": ["birefringence: r²SCAN, of the electrons alone, at long wavelengths; in size", "refractive index: r²SCAN, of the electrons alone, at long wavelengths"], "in_general": "Perturbation theory gives the electronic permittivity and, except in most magnets, the Born charges. Where it can't take the ground state's functional, another stands in. Harmonic vibrations give the ions' part. Against measurements, r²SCAN's electronic permittivity was typically 5% off (HSE06's 2%), at worst 31% high or 66% low, and the top frequency 3%. Across 120 crystals, r²SCAN's static permittivity was typically 4% off below 20, and 21% above. Our DFT code gives the electrons' response and force constants. A repeat uses VASP. Our own scripts take slopes where runs give only forces or Berry phases, impose symmetry and sum rules, find the modes, and apply Gonze and Lee's formulas."}, "notes": ["Our DFT code calculated the response to a field and the vibrations at Γ by perturbation theory in r²SCAN, for the relaxed crystal."], "structure": {"cell": {"a": 7.214, "b": 11.878, "c": 14.734}, "sites": [["Na", "8d", 0.2515, 0, 0], ["Na", "8f", 0, 0.1704, 0.3447], ["W", "8e", 0.25, 0.4126, 0.25], ["W", "8f", 0, 0.2476, 0.5848], ["O", "8f", 0, 0.1229, 0.0283], ["O", "8f", 0, 0.1257, 0.7813], ["O", "8f", 0, 0.1396, 0.5021], ["O", "16g", 0.202, 0.0047, 0.3388], ["O", "16g", 0.2027, 0.2342, 0.6555]], "relaxed_in": "r²SCAN", "starting_structure": "a measured one from the Crystallography Open Database"}, "values": {"electronic_permittivity": 3.09, "static_permittivity": 8.6, "refractive_index": 1.759, "birefringence": 0.2, "lowest_optical_vibration_at_Γ_in_cm⁻¹": 33, "highest_vibration_at_Γ_without_the_longitudinal_shift_in_cm⁻¹": 985, "highest_vibration_at_Γ_with_the_longitudinal_shift_in_cm⁻¹": 985}, "notes_on_the_results": {"notes": ["Electronic permittivity ε∞, with the ions held: 3.48 along a, 2.77 along b and 3.03 along c, with a mean of 3.09. Well below the gap and above the vibrations, the mean gives a refractive index of 1.759, and the birefringence is 0.200.", "Born charges in e, as means over directions, with their range over an element's sites: Na +1.24 to +1.26, W +3.62 to +5.69, O −2.60 to −1.40.", "Static permittivity, with the ions free and the cell held: 12.5 along a, 5.84 along b and 7.54 along c, with a mean of 8.62. Of the 5.53 that the ions add to the mean, 0.91 comes from the vibration at 154 cm⁻¹ (kinetic energy 73% O and 19% W), 0.88 from that at 258 cm⁻¹ (89% O) and 0.74 from that at 597 cm⁻¹ (97% O). The lowest vibration that adds 0.1 or more is at 77 cm⁻¹ (68% W and 25% O), and adds 0.20. The polar vibrations' mean frequency, weighted by what each adds and taken over inverse squares, is 180 cm⁻¹. That leaves out those under 77 cm⁻¹, which together add only 0.02.", "Optical vibrations at Γ, without the longitudinal shift, run from 33 to 985 cm⁻¹, and number 129. The lowest one's kinetic energy is 76% W and 20% O, and the highest one's 97% O. With the field that a long polar wave brings, the polar vibrations reach 984 cm⁻¹ at most, so the highest frequency is still the 985 of one that isn't polar."]}, "run_times": {"this_calculation": ["Our DFT code, r²SCAN DFPT Γ-point phonons, permittivity and Born charges with their ground state (44 atoms, 16 k-points, further k-points of its own for the field's response): 2.0 min on 16 vCPUs (AMD EPYC)."]}}